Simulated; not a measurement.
{"formula": "C17H38N4O3", "space_group": "P1", "property": "orbital make-up of the electronic states", "method": {"name": "r²SCAN+rVV10, with Löwdin's projections of the states", "program": "our DFT code", "known_error": "In our tests on 61 crystals, our DFT code and VASP agreed within 0.05 eV on a centre and 1 point on a share nine times in ten, but another choice of orbitals often changes a share by 10 to 60% of itself, and typically moves a centre by 0.1 eV, or by 0.3 for an early metal's d and 0.7 for a metal's p."}, "notes": ["Our DFT code projects the states on free atoms' orbitals, made orthogonal by Löwdin's method, and our own script averages over energy, so counts and shares are approximate.", "A shell's centre is the mean energy of the middle 80% of its filled states, over all its element's atoms, and its marks are the means around their 10% and 90% points. Its count includes its share of the bonds, so a formally empty shell has one too.", "Energies are from the valence-band top, and states are counted down to −12 eV. A shell may have gaps between its marks, so its centre is a mean and needn't be a level. Weight in a distant band can pull a mark far out, and the centre too.", "The shares of the highest filled and the lowest empty state are means over any states that are degenerate with them. Those within 0.3 eV can differ, since a flatter band nearby can outweigh that state.", "The remaining notes are on the crystal's structure and ground state.", "In a crystal of molecules, the gap in r²SCAN+rVV10 was typically 35 to 45% narrower than by G₀W₀ in our tests."], "caution": "Some of these results are doubtful; see the notes after them.", "structure": {"cell": {"a": 7.626, "b": 9.078, "c": 9.033, "alpha": 117.91, "beta": 106.77, "gamma": 102.17}, "sites": [["C", "1a", 0, 0, 0], ["C", "1a", 0.0727, 0.7189, 0.1942], ["C", "1a", 0.1115, 0.8435, 0.3964], ["C", "1a", 0.1206, 0.9393, 0.1083], ["C", "1a", 0.3146, 0.731, 0.761], ["C", "1a", 0.4762, 0.5224, 0.3589], ["C", "1a", 0.5665, 0.3319, 0.7459], ["C", "1a", 0.5861, 0.6604, 0.3316], ["C", "1a", 0.5298, 0.8145, 0.9056], ["C", "1a", 0.6652, 0.1828, 0.4902], ["C", "1a", 0.7391, 0.3393, 0.6931], ["C", "1a", 0.659, -0.0116, 0.9359], ["C", "1a", 0.8099, 0.7019, 0.4034], ["C", "1a", 0.8481, 0.2929, 0.3559], ["C", "1a", 0.9701, 0.0319, 0.5715], ["C", "1a", 0.9988, 0.183, 0.5379], ["C", "1a", 0.9525, 0.2484, 0.2299], ["H", "1a", 0.0759, 0.3164, 0.6738], ["H", "1a", 0.1063, 0.0751, 0.6943], ["H", "1a", 0.0988, 0.1761, 0.4718], ["H", "1a", 0.1831, 0.7979, 0.4817], ["H", "1a", 0.1093, 0.2819, 0.3116], ["H", "1a", 0.1008, 0.1084, 0.0021], ["H", "1a", 0.2115, 0.712, 0.1863], ["H", "1a", 0.2181, 0.9804, 0.4557], ["H", "1a", 0.205, 1.0534, 0.2574], ["H", "1a", 0.2312, 0.9039, 0.061], ["H", "1a", 0.2212, 0.6254, 0.7652], ["H", "1a", 0.3222, 0.5102, 0.3238], ["H", "1a", 0.2524, 0.8339, 0.7869], ["H", "1a", 0.3046, 0.6693, 0.6204], ["H", "1a", 0.4482, 0.3442, 0.6551], ["H", "1a", 0.4696, 0.3884, 0.2628], ["H", "1a", 0.5025, 0.2038, 0.7322], ["H", "1a", 0.55, 0.5587, 0.5017], ["H", "1a", 0.5172, 0.6859, 0.1191], ["H", "1a", 0.5686, 0.7881, 0.4104], ["H", "1a", 0.6151, 0.4431, 0.8906], ["H", "1a", 0.5463, 0.1956, 0.4009], ["H", "1a", 0.595, 0.054, 0.4736], ["H", "1a", 0.5963, 0.7147, 0.8592], ["H", "1a", 0.6583, 0.9588, 0.1885], ["H", "1a", 0.5954, 0.0891, -0.0146], ["H", "1a", 0.6521, -0.0389, 0.8014], ["H", "1a", 0.7009, 0.2831, 0.2803], ["H", "1a", 0.8227, 0.5794, 0.3066], ["H", "1a", 0.8543, 0.3245, 0.7857], ["H", "1a", 0.8699, 0.7231, 0.542], ["H", "1a", 0.8477, 0.0172, 0.6103], ["H", "1a", 0.8798, 0.607, 0.8482], ["H", "1a", 0.874, 0.8127, 0.1145], ["H", "1a", 0.97, 0.5795, 0.1336], ["H", "1a", 0.9113, 0.8834, 0.8537], ["H", "1a", 0.9337, 0.4355, 0.4757], ["H", "1a", 0.9566, 0.3418, 0.1833], ["O", "1a", 0.4937, 0.5865, 0.1376], ["O", "1a", 0.5301, 0.8549, 0.0787], ["O", "1a", 0.8242, 0.5054, 0.7125], ["N", "1a", 0.8123, 0.168, 0.4147], ["N", "1a", 0.9267, 0.8553, 0.408], ["N", "1a", 0.8634, 0.0586, 0.0744], ["N", "1a", 0.9819, 0.7788, 0.0787]], "relaxed_in": "r²SCAN+rVV10", "starting_structure": "a measured one from the Crystallography Open Database"}, "values": {"filled_shells": {"C 2p": {"electrons_per_atom": 2.9, "centre_eV": -5.5, "lower_mark_eV": -8.8, "upper_mark_eV": -3.1}, "H 1s": {"electrons_per_atom": 0.7, "centre_eV": -5.56, "lower_mark_eV": -10.0, "upper_mark_eV": -2.5}, "O 2p": {"electrons_per_atom": 4.8, "centre_eV": -3.82, "lower_mark_eV": -8.6, "upper_mark_eV": -1.1}, "N 2p": {"electrons_per_atom": 3.5, "centre_eV": -4.16, "lower_mark_eV": -9.1, "upper_mark_eV": -0.2}}, "shares_within_0.3_eV_of_the_valence_band_top_percent": {"N 2p": 61, "H 1s": 16, "C 2p": 12, "O 2p": 5, "the rest": 6}, "shares_within_0.3_eV_of_the_conduction_band_bottom_percent": {"H 1s": 39, "C 2p": 14, "N 2p": 2, "O 2p": 1, "the rest": 44}, "shares_of_the_highest_filled_state_percent": {"N 2p": 62, "H 1s": 14, "C 2p": 13, "O 2p": 4, "the rest": 6}, "shares_of_the_lowest_empty_state_percent": {"H 1s": 37, "C 2p": 15, "N 2p": 3, "O 2p": 1, "the rest": 44}}, "ground_state": {"method": "r²SCAN+rVV10", "program": "our DFT code", "energy_above_hull_meV_per_atom": 134, "magnetic_order": "none"}, "notes_on_the_results": {"notes": ["What a shell has below the lowest energy that is counted, as in the 2s bands of N, O and F, is left out, so its count can be short. That limit may run through a band here, so the marks and centres of H 1s may depend on it.", "The rest of the states lies in shells that aren't named, such as most elements' outer s, or in no orbital, as between the atoms. At the conduction-band bottom it is so large that the named shells are a poor description.", "The remaining notes are on the crystal's structure and ground state.", "The crystal's relaxation moved far from the starting structure.", "Its volume ends 6% smaller than in the measured structure from which it began. The calculation leaves out thermal and zero-point expansion."]}, "run_times": {"this_property": ["Our DFT code, r²SCAN+rVV10 single point with density of states (62 atoms, 4×4×4 k-mesh, 504-point k-mesh for the density of states): 3.4 min on 16 vCPUs (AMD EPYC)."]}}